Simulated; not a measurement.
{"formula": "ScVO4", "space_group": "P2_1/c", "property": "effective masses", "method": {"name": "r²SCAN without spin–orbit coupling or phonons, as the bare bands' conductivity masses, averaged over each edge's carriers at 300 K", "program": "The DFT code and BoltzTraP2 26.3.1"}, "notes": ["A carrier's mass is the harmonic mean over directions.", "The distance to the next band is the least at one k-point, among the states within 0.1 eV of the edge.", "Coordinates of k are in the reciprocal axes of the conventional cell.", "The remaining notes are on the crystal's structure and ground state.", "The gap in r²SCAN is typically 20 to 30% too narrow, by our tests."], "caution": "Some of these results are doubtful; see the notes after them.", "structure": {"cell": {"a": 5.491, "b": 4.691, "c": 5.445, "beta": 113.04}, "sites": [["Sc", "2a", 0, 0, 0], ["V", "2d", 0.5, 0, 0.5], ["O", "4e", 0.1785, 0.1695, 0.3805], ["O", "4e", 0.3731, 0.7085, 0.6845]], "relaxed_in": "r²SCAN", "starting_structure": "a calculated one from the Alexandria database"}, "values": {"electron_mass_mₑ": 1.3, "electron_masses_by_direction_mₑ": {"at 2° from c": 0.65, "along b": 1.3, "at 2° from the normal to the bc plane": 16}, "electron_density_of_states_mass_mₑ": 2.0, "effective_density_of_conduction_states_at_300_K_per_cm3": 7.2e+19, "conduction_bottom_at": "zone-boundary point k = (0.5, 0, 0)", "distance_to_the_next_conduction_band_eV": 0.29, "hole_mass_mₑ": 2.3, "hole_masses_by_direction_mₑ": {"at 2° from c": 1.7, "along b": 1.9, "at 2° from the normal to the bc plane": 4.7}, "hole_density_of_states_mass_mₑ": 4.6, "effective_density_of_valence_states_at_300_K_per_cm3": 2.5e+20, "valence_top_at": "near k = (0.06, 0.13, −0.11)", "distance_to_the_next_valence_band_eV": 0.08}, "ground_state": {"method": "r²SCAN", "program": "dft", "energy_above_hull_meV_per_atom": 136, "magnetic_order": "none"}, "notes_on_the_results": {"notes": ["The gap of these bands, 1.31 eV, is well under HSE06's with spin–orbit coupling, 2.19, so their edges may be other states than the real ones, or have other shapes.", "The remaining notes are on the crystal's structure and ground state.", "The crystal lies 136 meV per atom above another structure of this formula, a measured one (COD 4501809) in space group I4_1/amd."], "on_the_method": {"known_error": "These bands' gap is far from HSE06's, which our tests don't cover, and a light band's mass can then be off by a factor of two or more."}}, "run_times": {"this_property": ["r²SCAN single point with band energies, 2 runs (12 atoms, 72 k-points): 7 s (bands at 1 k-point) and 13 s (bands at 129 k-points) on 4 vCPUs (AMD EPYC).", "r²SCAN single point with band energies, 4 runs (12 atoms, 72 k-points): from 7 s to 9 s (both of those: bands at 320 k-points) on 16 vCPUs (AMD EPYC), summing to 33 s.", "BoltzTraP2, band interpolation and Boltzmann transport (12 atoms, 6 bands, 637 irreducible k-points): 13 s on 4 vCPUs (AMD EPYC).", "Together these used 11 vCPU-minutes."]}}